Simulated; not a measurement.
{"title": "A matched pair for the selective deposition of Mo: MoCl₅, with SiMe₃(NMe₂) as the inhibitor, on Mo(110) and on hydroxylated Si₃N₄", "precursor": "MoCl₅ [molybdenum pentachloride]", "inhibitor": "SiMe₃(NMe₂) [(dimethylamino)trimethylsilane]", "co-reactant": "H₂ [hydrogen]", "series": ["Selective deposition: MoCl₅ [molybdenum pentachloride], after each inhibitor, on two surfaces. The first is bare Mo(110), and the second is β-Si₃N₄(0001) with 6.0 OH and 6.0 NH per nm²", "Selective deposition: MoCl₅ [molybdenum pentachloride], after SiMe₃(NMe₂) [(dimethylamino)trimethylsilane], on two surfaces. The first is bare Mo(110), and the second is each member in turn"], "method": "Plane-wave PAW DFT, on periodic slabs. Learned potentials quenched any glass and proposed the poses and paths, and r²SCAN+rVV10 refined the lowest, so it gives the structures, bond lengths and charges. The other functionals' energies are single points on those structures, with hybrids only where the slab has a gap. A lower pose or path may exist, and only a few sorts of first reaction were searched. On a layer those were up to three sorts at what is left of the surface, and one attack on the inhibitor.", "known_errors": "Such calculations failed our test of whether they predict a measured selectivity. A kinetic rule, which we fixed beforehand, turned their energies into a call of growth on one surface, on the other, or with no selectivity. It was right for 22 of 50 published cases (44%), where always saying “no selectivity” is right for 25. Of the 25 selective cases it got 6 and had 3 backwards, and it called 9 of the other 25 selective. Where all the functionals agreed it was right for 19 of 38. On 24 further cases it got 11, as does that same guess. This tests the slabs, the energies and that rule together, and says nothing of any one energy's accuracy. The simpler comparisons of rates that are given here weren't tested themselves, and neither they nor the methods' agreement should be read as a forecast of whether or where a film grows. Each surface is one small, ideal patch, which is taken to stay as it is. A rate is that of the most reactive site that was found, however scarce, so a face with few such sites can seem as reactive as one with many. Steps, grain boundaries, dirt, later reactions, the precursor's decomposition in the gas and the growth of nuclei are left out, so a ratio of first steps' rates isn't a film's selectivity. This method's transition states missed our check against measurements: r²SCAN+rVV10 put 18 of 19, mostly of small molecules on silicon and metals, lower against the gas than experiments do, and was off by 0.38 eV on average (76% of their mean size, or 3.7 decades in a rate at 250 °C), and rev-vdW-DF2 by 0.30 eV (59%). A second check judged r²SCAN+rVV10's mean errors by pass marks that we fixed beforehand. Its measurements are mostly of small molecules, and its desorptions mostly of weakly bound ones, near 200 K. The 55 free-energy barriers to desorption from metals were 22% off, mostly too high, which passes, but is no better than guessing one value for all (rev-vdW-DF2 was 30% off, mostly too low, and misses). Without Au and Ag r²SCAN+rVV10's error is 32%, which would miss. The 31 on bare oxides and graphite were 18% off, which passes (rev-vdW-DF2 was 29% off, and misses). The 20 prefactors of desorption were 1.5 decades off, mostly too high, which only just passes, but is no better than guessing one value for all. The 16 free-energy barriers to a first reaction on metals were 26% off, mostly too low, which misses (rev-vdW-DF2 was 26% off, mostly too low, and misses). The 14 free-energy barriers to a layer's decomposition on metals were 51% off, mostly too high, which misses, and is no better than guessing one value for all (rev-vdW-DF2 was 50% off, and misses). The worst was four times too high, in a perfect layer that left its fragments no free site, and 3 more layers gave no value. The 10 chances that a precursor reacts at a collision were 4.2 decades off, too high in 8, which misses, and is no better than guessing one value for all (rev-vdW-DF2 was 4.0 decades off, too high in 8, and misses). About half of those references are our estimates from the dose that saturates a face, whereas the calculation is for its best site. The 12 chances that H₂ or CH₄ reacts at a collision with a metal were 1.6 decades off, too high in 12, which passes (rev-vdW-DF2 was 1.0 decades off, too high in 10, and passes). The 43 full layers' densities were 27% off, which misses. On metals the outcome was right for 42 of 43 molecules that react on heating, and 18 of 27 that leave whole, which misses. Another 5 of its slowest cases hadn't ended. No rate was checked for a precursor of Mo, Ru or Hf, on a native oxide, or for any precursor on a layer. The hydroxylated Si₃N₄ slab isn't in its lowest form. The values here count from the slab as it was prepared, unless they say otherwise.", "definitions": "Energies are electronic ones, in eV, with no zero-point term. A binding energy, a top and a reaction energy count from the surface and the molecule apart, and are negative where they lie lower. A reaction's top is its highest saddle, or what stands in for one, and its products may lie higher still. Its barrier is that top above the whole molecule's bound state, as it's given. No barrier was searched between that state and the gas or a path's start, so the desorption barrier is taken as the binding's size. A reaction's values are those of the site where its path was followed, and its product may lie lower at another. A table of the fastest reaction's rates takes each method's own fastest at each temperature. But on a layer each reaction's way in from the gas was followed too, and gives the top where it's the harder step. A layer's loss counts from the intact layer, with any co-reactant apart. It's that of one of the better-held molecules, so a weaker one may go sooner, and the last ones later. A method that has no value for it is given r²SCAN+rVV10's in the fates. Those and the uptakes are a freshly dosed layer's, before any co-reactant. A star marks what is bound to the surface, and ·H a molecule or ligand that has taken up a hydrogen.", "rates": {"about": "Rates are by transition-state theory, from each named method's energies on r²SCAN+rVV10's structures, with a value for each temperature. The spread is the range of the methods' logarithms. rev-vdW-DF2 and optB88-vdW are close kin, so their agreement shows little. Gases are ideal, with their translation, rigid rotation, symmetry number and spin. Calculated vibrations are r²SCAN+rVV10's harmonic ones, of the whole molecule and of the surface's light atoms that it engages. A small imaginary one counts as real, and any under 50 cm⁻¹ is raised to that. Vibrations from the clean face are r²SCAN+rVV10's harmonic ones for the same sort of state without the inhibitor, so they leave out any entropy that crowding takes. Estimated vibrations come from a rule of ours, which turns a gas's rigid motions into soft vibrations and is fitted to calculated ones, so their prefactors are only typical ones. On 919 calculated states, most of them outside that fit, it misses the free energy's thermal part by 12% on average (about 13-fold in a rate at 280 °C), and by far more with bulky ligands, so it's shifted to match a like calculated state where there is one. Every site is taken to cover 0.2 nm², to match the calculated one, to ignore its neighbours and to trap each molecule that strikes it while it's empty. Desorption follows from that by detailed balance. “At once” marks a constant over kT/h, about 10¹³ s⁻¹, where this theory fails and no spread is given. A reaction's rate is how fast an unreacted site is converted for good, if that were its only reaction. A product can fall back until its by-product leaves, or until a further step uses it up, which is assumed to take a second. Only the time that a site spends unreacted is counted, so a rate can exceed that step's. A reaction with no barrier, whose product lies below the bound molecule, is taken straight from the gas, with no wait as that molecule, so its rate is an upper limit. A layer's group that leaves as a molecule counts as lost only once it's in the gas. An H atom that splits off an arriving molecule on a metal is assumed not to return. The rate includes the wait for a molecule, so it can't exceed the collisions, and methods that all reach that limit may still differ on the barrier. Tunnelling, other conformers and a weakly bound molecule's free gliding are left out, so the spread isn't the whole error. These are single steps on an ideal face, and not rates of growth.", "celsius": [250, 400, 550], "pressures_Pa": {"precursor": 10, "inhibitor": 100, "co-reactant": 100}}, "surfaces": {"Mo(110)": {"is": "bare Mo(110)", "work_function_eV": {"r²SCAN+rVV10": 4.74}}, "hydroxylated Si₃N₄": {"is": "β-Si₃N₄(0001) with 6.0 OH and 6.0 NH per nm²", "note": "The crystal's own narrow channels run straight through the slab, to its held back. Its lowest empty level lies at its back.", "slab's_band_edges_from_the_vacuum_eV": {"r²SCAN+rVV10": {"highest_filled": -6.61, "lowest_empty": -1.92}, "HSE06-D3(BJ)": {"highest_filled": -7.25, "lowest_empty": -2.17}}}}, "precursor_on_the_clean_surfaces": {"Mo(110)": {"cell": "1.12 nm², 64 atoms before the gas, 3×3 k-points and 510 eV", "doubts": ["Some of these results are doubtful; see the notes after them."], "whole_molecule": {"held_by": "4 bonds between its Mo and the face's Mo and 8 bonds between its Cl and the face's Mo", "shortest_distances_Å": {"its Mo to the face's Mo": 2.58, "its Cl to the face's Mo": 2.41}, "its_most_stretched_bond": "Mo–Cl, by 16%", "bader_charge_of_the_bound_molecule_e": -1.8, "binding_energy_eV": {"r²SCAN+rVV10": -6.78, "rev-vdW-DF2": -6.31, "optB88-vdW": -6.23, "spread": "0.55 eV (8%)"}, "vibrations": "calculated", "desorption": {"log10_prefactor_per_second_at_400_C": 17.4, "log10_rate_constant_per_second": {"r²SCAN+rVV10": [-46.6, -32.3, -23.3], "rev-vdW-DF2": [-42.0, -28.8, -20.4], "optB88-vdW": [-41.3, -28.2, -19.9], "spread": [5.3, 4.1, 3.4]}}}, "fastest_reaction_by_r²SCAN+rVV10_at_400_C": {"equation": "MoCl₅ → MoCl₄* + Cl*", "doubts": ["Some of these results are doubtful; see the notes after them."], "sort": "scission of its Mo–Cl bond", "bader_charge_of_the_gas's_atoms_at_its_end_e": -2.19, "reaction_energy_eV": {"r²SCAN+rVV10": -7.56, "rev-vdW-DF2": -6.98, "optB88-vdW": -6.85, "spread": "0.71 eV (9%)"}, "vibrations": "calculated", "notes_on_the_results": {"doubts": ["No barrier was found on the path to its product, so its rate is an upper limit."]}}, "notes_on_the_results": {"doubts": ["The search for poses also met a reacted state (MoCl₅ → MoCl₃* + Cl* + Cl*) at about -7.7 eV in r²SCAN+rVV10, below the bound molecule and every product on the surface that is given. No path to it is given, so the molecule may be held more firmly than these values and rates suggest."]}}, "hydroxylated Si₃N₄": {"cell": "1.50 nm², 150 atoms before the gas, 1×1 k-points and 540 eV", "doubts": ["Some of these results are doubtful; see the notes after them."], "whole_molecule": {"held_by": "1 bond between its Mo and the face's O and 5 hydrogen bonds between its Cl and the face's H", "shortest_distances_Å": {"its Mo to the face's O": 1.87, "its Cl to the face's H": 2.06}, "its_most_stretched_bond": "Mo–Cl, by 9%", "bader_charge_of_the_bound_molecule_e": -0.36, "binding_energy_eV": {"r²SCAN+rVV10": -1.74, "rev-vdW-DF2": -1.49, "optB88-vdW": -1.75, "HSE06-D3(BJ)": -1.89, "spread": "0.40 eV (23%)"}, "vibrations": "calculated", "desorption": {"log10_prefactor_per_second_at_400_C": 18.0, "log10_rate_constant_per_second": {"r²SCAN+rVV10": [2.3, 5.9, 8.1], "rev-vdW-DF2": [4.8, 7.8, 9.6], "optB88-vdW": [2.3, 5.8, 8.0], "HSE06-D3(BJ)": [1.0, 4.8, 7.2], "spread": [3.8, 3.0, 2.4]}}}, "fastest_reaction_by_r²SCAN+rVV10_at_400_C": {"equation": "O–H* + MoCl₅ → O–MoCl₄* + HCl", "doubts": ["Its top is the highest structure on the lowest way through all that DFT's search calculated, and may be no true saddle.", "Some of these results are doubtful; see the notes after them."], "sort": "exchange of its Cl with the face's O–H", "lengths_at_its_top_Å": {"O–H, parting": 3.96, "H–Cl, forming": 1.48, "Mo–O, forming": 1.82}, "reaction_energy_with_the_by_product_in_the_gas_eV": {"r²SCAN+rVV10": -0.41, "rev-vdW-DF2": -0.28, "optB88-vdW": -0.49, "HSE06-D3(BJ)": -0.63, "spread": "0.35 eV (85%)"}, "desorption_barrier_of_the_by_product_eV": {"r²SCAN+rVV10": 0.38, "rev-vdW-DF2": 0.35, "optB88-vdW": 0.4, "HSE06-D3(BJ)": 0.4, "spread": "0.05 eV (13%)"}, "vibrations": "calculated", "log10_prefactor_per_second_at_400_C": 13.7, "notes_on_the_results": {"doubts": ["An approximate top stands in for its transition state, so its rate is rough."]}}, "notes_on_the_results": {"doubts": ["2 of the face's protons moved to, or well towards, another atom under the bound molecule. The binding includes that, and no barrier to it was searched for."]}}}, "inhibitor_on_the_clean_surfaces": {"Mo(110)": {"cell": "1.12 nm², 64 atoms before the gas, 3×3 k-points and 510 eV", "whole_molecule": {"held_by": "1 bond between its N and the face's Mo", "shortest_distances_Å": {"its N to the face's Mo": 2.45}, "its_most_stretched_bond": "Si–N, by 5%", "bader_charge_of_the_bound_molecule_e": -0.12, "binding_energy_eV": {"r²SCAN+rVV10": -1.33, "rev-vdW-DF2": -1.1, "optB88-vdW": -1.15, "spread": "0.23 eV (17%)"}, "vibrations": "calculated", "desorption": {"log10_prefactor_per_second_at_400_C": 18.3, "log10_rate_constant_per_second": {"r²SCAN+rVV10": [6.1, 8.9, 10.6], "rev-vdW-DF2": [8.4, 10.6, 12.0], "optB88-vdW": [7.9, 10.3, 11.7], "spread": [2.3, 1.7, 1.4]}}}, "fastest_reaction_by_r²SCAN+rVV10_at_400_C": {"equation": "SiMe₃(NMe₂) → C₅H₁₄NSi* + H*, by C–H scission", "doubts": ["Some of these results are doubtful; see the notes after them."], "sort": "scission of one of its C–H bonds", "lengths_at_its_top_Å": {"C–H, parting": 1.43}, "bader_charge_of_the_gas's_atoms_at_its_end_e": -1.11, "reaction_energy_eV": {"r²SCAN+rVV10": -2.35, "rev-vdW-DF2": -2.03, "optB88-vdW": -1.97, "spread": "0.38 eV (16%)"}, "vibrations": "calculated", "log10_prefactor_per_second_at_400_C": 12.0, "notes_on_the_results": {"doubts": ["By r²SCAN+rVV10 at 400 °C its H could return within a second, so its rate holds only if that H is carried off.", "Its reaction energy is that of a lower form of the product, to which no way was calculated."]}}, "other_reactions": [{"equation": "SiMe₃(NMe₂) → SiC₄H₁₂N* + CH₃*", "doubts": ["Some of these results are doubtful; see the notes after them."], "r²SCAN+rVV10": {"reaction_energy_eV": -2.36}, "notes_on_the_results": {"doubts": ["At 400 °C its product mostly falls back.", "Its reaction energy is that of a lower form of the product, to which no way was calculated."]}}, {"equation": "SiMe₃(NMe₂) → SiMe₃* + NMe₂*", "doubts": ["Some of these results are doubtful; see the notes after them."], "r²SCAN+rVV10": {"reaction_energy_eV": -2.42}, "notes_on_the_results": {"doubts": ["No path was found.", "On its path the molecule comes near its periodic image, so the values include that contact."]}}]}, "hydroxylated Si₃N₄": {"cell": "1.50 nm², 150 atoms before the gas, 1×1 k-points and 540 eV", "whole_molecule": {"held_by": "1 hydrogen bond between its N and the face's H", "shortest_distances_Å": {"its N to the face's H": 1.51}, "bader_charge_of_the_bound_molecule_e": 0.13, "binding_energy_eV": {"r²SCAN+rVV10": -0.94, "rev-vdW-DF2": -0.92, "optB88-vdW": -1.1, "HSE06-D3(BJ)": -0.99, "ωB97M-V": -0.89, "spread": "0.21 eV (22%)"}, "vibrations": "calculated", "desorption": {"log10_prefactor_per_second_at_400_C": 17.5, "log10_rate_constant_per_second": {"r²SCAN+rVV10": [9.4, 11.2, 12.3], "rev-vdW-DF2": [9.6, 11.4, 12.5], "optB88-vdW": [7.9, 10.0, 11.4], "HSE06-D3(BJ)": [8.9, 10.8, 12.0], "ωB97M-V": [9.8, 11.5, 12.6], "spread": [1.9, 1.5, 1.2]}}}, "fastest_reaction_by_r²SCAN+rVV10_at_400_C": {"equation": "O–H* + SiMe₃(NMe₂) → O–SiMe₃* + HNMe₂", "doubts": ["Some of these results are doubtful; see the notes after them."], "sort": "exchange of its NMe₂ with the face's O–H", "lengths_at_its_top_Å": {"O–H, parting": 2.28, "H–N, forming": 1.01, "Si–O, forming": 1.79}, "reaction_energy_with_the_by_product_in_the_gas_eV": {"r²SCAN+rVV10": -0.99, "rev-vdW-DF2": -0.93, "optB88-vdW": -1.08, "HSE06-D3(BJ)": -1.11, "ωB97M-V": -1.05, "spread": "0.18 eV (18%)"}, "desorption_barrier_of_the_by_product_eV": {"r²SCAN+rVV10": 0.81, "rev-vdW-DF2": 0.8, "optB88-vdW": 0.91, "HSE06-D3(BJ)": 0.82, "ωB97M-V": 0.74, "spread": "0.17 eV (21%)"}, "vibrations": "calculated", "log10_prefactor_per_second_at_400_C": 10.7, "notes_on_the_results": {"doubts": ["A stretch of its way has no located saddle, and a higher one may lie there.", "One of its bonds parts where no saddle was located, so its saddle is that of another stage."]}}}}, "inhibitor_layers": {"Mo(110)": {"form": "a layer of SiC₅H₁₄N from SiMe₃(NMe₂), held by C–Mo and N–Mo bonds (SiMe₃(NMe₂) → SiC₅H₁₄N* + ½ H₂)", "molecules_in_the_cell": 3, "molecules_per_nm2": 2.0, "height_Å": 5.5, "bonds_to_the_face": {"C–Mo": {"for_each_molecule": 2.3, "mean_Å": 2.36}, "N–Mo": {"for_each_molecule": 1.0, "mean_Å": 2.44}}, "share_of_the_face_hidden_from_above": 0.82, "widest_opening_from_above_Å": 1.9, "widest_opening_with_one_missing_Å": 7.2, "energy_of_adding_the_first_eV": {"r²SCAN+rVV10": -1.64, "rev-vdW-DF2": -1.46, "optB88-vdW": -1.42, "spread": "0.22 eV (13%)"}, "loss_by_heat": {"equation": "C₅H₁₄NSi* → CH₂* + C₄H₁₂NSi*", "doubts": ["Only the scission of one of each molecule's Si–C bonds was searched. Its other bonds may part far sooner.", "Some of these results are doubtful; see the notes after them."], "reaction_energy_eV": {"r²SCAN+rVV10": -0.34, "rev-vdW-DF2": -0.27, "optB88-vdW": -0.13, "spread": "0.21 eV (62%)"}, "vibrations": "calculated and estimated", "log10_rate_of_crossing_its_top_per_molecule_per_second": {"r²SCAN+rVV10": [10.1, 10.6, 11.0], "rev-vdW-DF2": [10.3, 10.8, 11.1], "optB88-vdW": [9.4, 10.1, 10.5], "spread": [0.9, 0.7, 0.6]}, "notes_on_the_results": {"doubts": ["By r²SCAN+rVV10 at 400 °C its product mostly falls back, so its rate of crossing is an upper limit on its decomposing by this path.", "In C₅H₁₄NSi* → CH₂* + C₄H₁₂NSi* nothing was followed to the gas. Its products lie where the path ended, which may be far above their lowest places. So the molecule may decompose nearly as fast as it crosses that top."]}}, "loss_by_H₂": {"equation": "C₅H₁₄NSi* + H₂ → SiMe₃(NMe₂) + H*", "doubts": ["Some of these results are doubtful; see the notes after them."], "reaction_energy_with_the_by_product_in_the_gas_eV": {"r²SCAN+rVV10": 0.46, "rev-vdW-DF2": 0.46, "optB88-vdW": 0.58, "spread": "0.12 eV (26%)"}, "vibrations": "calculated", "notes_on_the_results": {"doubts": ["Its path passes through a minimum at -1.47 eV in r²SCAN+rVV10, and its rate includes the wait there, with another state's vibrations standing in for that minimum's.", "This is of H₂'s binding. The bound molecule has a bond far longer than in the gas (H–H, by 25%), so it's only loosely called whole.", "The layer is crowded, in that its weakest molecule gains 0.4 eV less than a lone one in r²SCAN+rVV10. Any one molecule's loss can relieve that, so a fast loss may only thin the layer."]}}}, "hydroxylated Si₃N₄": {"form": "a layer of SiC₃H₉ from SiMe₃(NMe₂), held by Si–O bonds, in place of some of the face's H (SiMe₃(NMe₂) + H* → SiC₃H₉* + C₂H₇N)", "molecules_in_the_cell": 3, "molecules_per_nm2": 2.0, "height_Å": 3.3, "bonds_to_the_face": {"Si–O": {"for_each_molecule": 1.0, "mean_Å": 1.66}}, "share_of_the_face_hidden_from_above": 0.67, "widest_opening_from_above_Å": 1.6, "widest_opening_with_one_missing_Å": 8.0, "face's_protons_left_in_the_cell": {"N–H": 9, "O–H": 6}, "energy_of_adding_the_first_eV": {"r²SCAN+rVV10": -1.01, "rev-vdW-DF2": -0.94, "optB88-vdW": -1.08, "HSE06-D3(BJ)": -1.11, "ωB97M-V": -1.07, "spread": "0.17 eV (17%)"}, "loss_by_heat": {"equation": "C₃H₉OSi* + H* → C₃H₁₀OSi", "reaction_energy_with_the_by_product_in_the_gas_eV": {"r²SCAN+rVV10": 4.35, "rev-vdW-DF2": 4.04, "optB88-vdW": 4.3, "HSE06-D3(BJ)": 4.49, "ωB97M-V": 4.44, "spread": "0.45 eV (10%)"}, "vibrations": "calculated", "log10_rate_per_molecule_per_second": {"r²SCAN+rVV10": [-21.7, -12.6, -6.9], "rev-vdW-DF2": [-18.7, -10.3, -5.0], "optB88-vdW": [-21.1, -12.2, -6.6], "HSE06-D3(BJ)": [-23.0, -13.7, -7.8], "ωB97M-V": [-22.6, -13.3, -7.5], "spread": [4.3, 3.4, 2.8]}, "notes_on_the_results": {"doubts": ["Its energy rises all the way to its products, with no transition state."]}}, "loss_by_H₂": {"equation": "C₃H₉Si* + H₂ → C₃H₁₀Si + H*", "reaction_energy_with_the_by_product_in_the_gas_eV": {"r²SCAN+rVV10": 1.42, "rev-vdW-DF2": 1.36, "optB88-vdW": 1.6, "HSE06-D3(BJ)": 1.44, "ωB97M-V": 1.49, "spread": "0.24 eV (17%)"}, "vibrations": "calculated"}}}, "precursor_on_a_full_layer": {"hydroxylated Si₃N₄": {"cell": "1.50 nm², with 186 atoms in the slab and its layer, 1×1 k-points and a cutoff of 540 eV", "whole_molecule": {"held_by": "no bond or hydrogen bond, going by distances", "shortest_distances_Å": {"its Cl to an inhibitor's H": 2.8}, "height_of_its_Mo_above_the_undisturbed_layer's_highest_heavy_atom_Å": 2.3, "bader_charge_of_the_bound_molecule_e": -0.07, "binding_energy_eV": {"r²SCAN+rVV10": -0.45, "rev-vdW-DF2": -0.36, "optB88-vdW": -0.6, "HSE06-D3(BJ)": -0.58, "spread": "0.24 eV (53%)"}, "vibrations": "estimated", "desorption": {"log10_rate_constant_per_second": {"r²SCAN+rVV10": ["at once", "at once", "at once"], "rev-vdW-DF2": ["at once", "at once", "at once"], "optB88-vdW": [12.2, "at once", "at once"], "HSE06-D3(BJ)": [12.3, "at once", "at once"]}}}}}, "precursor_on_a_layer_with_one_molecule_missing": {"Mo(110)": {"note": "These take the layer as given, though r²SCAN+rVV10 doesn't show it to stay at 250 or 400 or 550 °C.", "cell": "1.54 nm², with 130 atoms in the slab and its layer, 2×2 k-points and a cutoff of 510 eV", "not_searched": ["No further reaction was searched, since in the learned potential the precursor reacts freely with the face itself."], "whole_molecule": {"held_by": "bonding of its Mo to the face's Mo and bonding of its Cl to the face's Mo", "shortest_distances_Å": {"its Cl to the face's Mo": 2.45, "its Mo to the face's Mo": 2.63}, "height_of_its_Mo_above_the_undisturbed_layer's_highest_heavy_atom_Å": -2.5, "bader_charge_of_the_bound_molecule_e": -1.97, "binding_energy_eV": {"r²SCAN+rVV10": -7.35, "rev-vdW-DF2": -6.75, "optB88-vdW": -6.74, "spread": "0.61 eV (8%)"}, "vibrations": "estimated", "desorption": {"log10_prefactor_per_second_at_400_C": 18.1, "log10_rate_constant_per_second": {"r²SCAN+rVV10": [-51.4, -35.9, -26.1], "rev-vdW-DF2": [-45.7, -31.4, -22.4], "optB88-vdW": [-45.6, -31.4, -22.4], "spread": [5.8, 4.5, 3.7]}}}, "fastest_reaction_by_r²SCAN+rVV10_at_400_C": {"equation": "MoCl₅ → MoCl₄* + Cl*", "doubts": ["Some of these results are doubtful; see the notes after them."], "sort": "scission of its Mo–Cl bond", "reaction_energy_eV": {"r²SCAN+rVV10": -7.4, "rev-vdW-DF2": -6.86, "optB88-vdW": -6.82, "spread": "0.58 eV (8%)"}, "vibrations": "from the clean face and estimated", "notes_on_the_results": {"doubts": ["No barrier was found on the path to its product, so its rate is an upper limit.", "That nothing hinders its way from the gas is the learned potential's finding alone."]}}, "other_reactions": [{"equation": "MoCl₅ → its products* (Mo–Cl parted)", "doubts": ["Some of these results are doubtful; see the notes after them."], "r²SCAN+rVV10": {"reaction_energy_eV": -7.59}, "notes_on_the_results": {"doubts": ["No barrier was found.", "That nothing hinders its way from the gas is the learned potential's finding alone."]}}]}, "hydroxylated Si₃N₄": {"cell": "1.50 nm², with 174 atoms in the slab and its layer, 1×1 k-points and a cutoff of 540 eV", "whole_molecule": {"held_by": "bonding of its Mo to the face's O and hydrogen bonding of its Cl to the face's H", "shortest_distances_Å": {"its Cl to the face's H": 2.27, "its Mo to the face's O": 2.21}, "height_of_its_Mo_above_the_undisturbed_layer's_highest_heavy_atom_Å": -0.1, "bader_charge_of_the_bound_molecule_e": -0.15, "binding_energy_eV": {"r²SCAN+rVV10": -1.37, "rev-vdW-DF2": -1.15, "optB88-vdW": -1.46, "HSE06-D3(BJ)": -1.46, "spread": "0.31 eV (23%)"}, "vibrations": "estimated", "desorption": {"log10_prefactor_per_second_at_400_C": 17.6, "log10_rate_constant_per_second": {"r²SCAN+rVV10": [4.0, 7.0, 8.9], "rev-vdW-DF2": [6.1, 8.6, 10.3], "optB88-vdW": [3.1, 6.3, 8.4], "HSE06-D3(BJ)": [3.0, 6.3, 8.3], "spread": [3.1, 2.3, 2.0]}}}, "other_reactions": [{"equation": "O–[C₃H₉Si]* + MoCl₅ → O–MoCl₄* + [C₃H₉Si]Cl, where the inhibitor's group is in square brackets", "doubts": ["Some of these results are doubtful; see the notes after them."], "r²SCAN+rVV10": {"reaction_energy_with_the_by_product_in_the_gas_eV": 0.07}, "notes_on_the_results": {"doubts": ["Its saddle wasn't followed down to the reactants and the products."]}}]}}, "comparison": {"about": "These are calculated steps on ideal slabs, and no forecast of whether or where a film grows, even where the methods agree. A rule that we built on such steps called 22 of 50 published cases of selective deposition rightly (44%), where always saying “no selectivity” gets 25. What follows comes from the same states as the rates above. The precursor's uptake is how often an empty site gains it for at least a second. Where the bound molecule stays that long, every collision is assumed to count, less any that a calculated saddle before that state turns back. Otherwise it's the collisions times the chance of its likeliest reaction that leaves its central atom there. It has a range where a product can fall back or carry that atom off, or where the whole molecule, if it ignored its neighbours, would fill most sites but leaves within a second, as the further step that uses that state up takes a second or no time. Where r²SCAN+rVV10 has a by-product leave within that second, its calculated exit is the further step, and gives no range. By our own criterion the inhibitor stays where a lone molecule takes the layer's form within 100 s at 100 Pa, and then can't return to the gas within a second. A form that loses an H to a metal, or an acidic one to a bare metallic nitride's N or a metal's adsorbed O (whose hop to the metal is assumed), stays instead unless it's over 0.2 eV uphill in free energy, with that H adsorbed or gone as H₂ at 0.1 Pa, and always where we lack the H's energy. The layer is then taken to be complete, unless heat removes one of its molecules, or takes one over the top of a scission on a metal (other than a β hydrogen's), within a second, which may only thin it, and the precursor then has no rate. Nor has it where a form that wouldn't last crosses such a top, or loses one of two fragments other than H, sooner than it returns to the gas. Otherwise, where no form stays the surface is taken to be clean, though a few molecules may still break there, and where only another form does, whose layer wasn't calculated, the precursor has no rate. A layer is full by our own cut-off on what a further molecule gains, and a missing molecule's site is as it was before the inhibitor came. Further bonds, cross-links and reactions of a molecule's leftover ligands are left out, and only a few sorts of loss were searched. A form that has given off a by-product is assumed not to return, though on a hydroxylated oxide it might, by taking a neighbouring OH's proton.", "the_inhibitor's_fate": {"Mo(110)": {"note": "These leave out a possible way of decomposing, which wasn't searched.", "r²SCAN+rVV10": ["thins or decomposes", "thins or decomposes", "thins or decomposes"], "rev-vdW-DF2": ["thins or decomposes", "thins or decomposes", "thins or decomposes"], "optB88-vdW": ["thins or decomposes", "thins or decomposes", "thins or decomposes"]}, "hydroxylated Si₃N₄": {"r²SCAN+rVV10": ["stays", "stays", "stays"], "rev-vdW-DF2": ["stays", "stays", "stays"], "optB88-vdW": ["stays", "stays", "stays"], "HSE06-D3(BJ)": ["stays", "stays", "stays"], "ωB97M-V": ["stays", "stays", "stays"]}}, "log10_of_the_precursor's_uptake_on_Mo(110)_over_that_on_hydroxylated Si₃N₄": {"without the inhibitor": {"r²SCAN+rVV10": [0.6, 1.4, 1.9], "rev-vdW-DF2": [1.7, 2.3, 2.7], "optB88-vdW": [0.2, 0.9, 1.5], "spread": [1.5, 1.4, 1.2]}}, "at_400_C": {"without the inhibitor": "By r²SCAN+rVV10, on Mo(110) the precursor binds by 6.8 eV and stays, and is assumed to be taken up at every collision, which is an upper limit, as any barrier on its way in is left out. On hydroxylated Si₃N₄ the precursor is taken up by reacting (O–H* + MoCl₅ → O–MoCl₄* + HCl), at very roughly 10^3 s⁻¹. On hydroxylated Si₃N₄ the top is approximate, so the rate is rough. Its calculated uptake is at least tenfold faster on Mo(110) by r²SCAN+rVV10 and rev-vdW-DF2, but within tenfold on the two by optB88-vdW. It's over 1 s⁻¹ on both by all 3 methods."}}, "run_times": {"about": "Measured hours of all the calculations that this pair draws on, most of which other records share. A card is a GPU.", "programs": ["dft", "dft", "PET-MAD-S 1.6.0", "simple-dftd3 1.7"], "r²SCAN+rVV10": {"core_hours": 1828.15}, "rev-vdW-DF2": {"core_hours": 131.06}, "optB88-vdW": {"core_hours": 119.39}, "HSE06-D3(BJ)": {"core_hours": 6.6, "card_hours": 0.24}, "ωB97M-V": {"core_hours": 8.44, "card_hours": 0.2}, "searches, and other runs": {"core_hours": 688.72, "card_hours": 0.24}}}